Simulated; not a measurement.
{"step": "H in the O vacancy → the vacancy + H on a nearby anion, in a cell of charge +1", "site": "a vacancy of O", "place": "1.4 Å into the amorphous InGa₃Zn₂O₈ from interface 1, amorphous InGa₃Zn₂O₈ under amorphous HfO₂", "stack": "amorphous HfO₂ on amorphous InGa₃Zn₂O₈", "series": ["the reactions of one O vacancy (at O213, a vacancy of O) in a stack of amorphous HfO₂ on amorphous InGa₃Zn₂O₈, by the reagent", "the step H in the O vacancy → the vacancy + H on a nearby anion, in a cell of charge +1, at the O vacancy of amorphous InGa₃Zn₂O₈ in a stack of amorphous HfO₂ on amorphous InGa₃Zn₂O₈, by its depth at interface 1, amorphous InGa₃Zn₂O₈ under amorphous HfO₂", "H in the O vacancy → the vacancy + H on a nearby anion, in a cell of charge +1, at the vacancy that O213 leaves in a stack of amorphous HfO₂ on amorphous InGa₃Zn₂O₈, and in stacks made from the same glass, by the channel's share of In among In and Ga"], "model": "The clean cell has 260 atoms and is 11.0 × 11.0 Å in the plane. It repeats 14 Å of amorphous InGa₃Zn₂O₈ and 12 Å of amorphous HfO₂, with no vacuum. The periodic stack has 14 Å of amorphous InGa₃Zn₂O₈ and 12 Å of amorphous HfO₂, with two abrupt interfaces and no hydrogen. Both glasses were melted and quenched together, with walls to keep their cations from mixing, on the learned potential NEP89, and then annealed on the learned potential PET-MAD, while a restraint kept the layers from polarising along the normal. This one was chosen from 8 that r²SCAN relaxed, by their energies, gaps, built-in fields and odd coordinations. It was quenched as InGaZnO₄, and Ga then replaced half of the In, evenly in depth and on the sites with fewer neighbours. r²SCAN aged it by keeping whichever of 601 local disturbances lowered it, and relaxed its atoms and its period at a fixed area. The glass rearranged on that replacement, with atoms moving by up to 2.3 Å, so a site may have other neighbours than in the InGaZnO₄ stack. It is one model of many possible local structures.", "method": "Plane-wave PAW DFT in our DFT code, with waves that fade out about a cutoff of 510 eV and end at 561, the one k-point (¼, ¼, ¼) and 0.01 eV of Gaussian smearing. A model of springs sketched routes for this step, with its possible partners and the sides from which they meet. A learned potential followed those, and proposed 4 routes. The meta-GGA r²SCAN took a single point at each one's top, and relaxed the ends of each, with all atoms free in a fixed lattice. It ran a climbing-image nudged elastic band of five inner images on 2 of them, and the one with about the lowest top is given, with a preference for the named bonds and for low ends. The screened hybrid HSE06 then relaxed that route's ends and band again. The values in the double range-separated hybrid HISS are single points on HSE06's structures. A charge's periodic images are removed by this study's own solution of Komsa and Pasquarello's model for layered dielectrics. A band edge is the bulk's in the same functional, lined up by the potential in its layer. Every functional's start, top and end were solved with a search for lower electronic states. This is one step at one site of one model, and another mechanism can be lower. The energies have no vibrations, tunnelling or temperature.", "known_errors": "Against 10 measured activation energies of H₂'s reaction with dangling bonds and of the H's loss, with zero-point terms, HSE06 was 0.35 eV off on average (16% of their size). That missed our marks, but beat predicting no change between like cases. The others' mean misses were: HISS 0.36 eV (17%), r²SCAN 0.39 eV (18%). At the Si and Ge of a channel, its barriers counted from H₂ in the gas were on average 0.33 eV too low (21%), and its energies to free an H atom 0.48 eV too high (18%). Some of the measured barriers count from H₂ dissolved in the oxide, which could move that first error by 0.1 eV (6%) either way. Those are all in Si, SiGe, SiC or SiO₂, and no other material's, passivant's or step's energy was checked. In 162 cases drawn at random, a wider search from another seed found a top over 0.1 eV lower in r²SCAN for 11, by up to 1.05 eV (65% of its barrier). In 124 cases, VASP's r²SCAN barrier on the same structures differed by 0.01 eV on average (0.9%).", "notes": ["The two paths differ in whether Zn58–O63 and Hf171–O255 change, so some of the functionals' spread may come from that."], "conventions": "The reaction energy is the end's less the start's. Each is this route's own local minimum, with the reactants or the products side by side, and their lowest form can lie well under it. Atoms keep their numbers in the clean stack, but for added ones and the site's own H, which follow those, and z runs across the layers. Each near atom is given in one periodic image, so a bond may cross the cell's edge. An IAO charge is an atom's charge in our DFT code's intrinsic atomic orbitals. This thin cell's gap is wider than the bulk's, so it can hold a carrier on atoms that it would leave in a thick layer.", "bonds_in_HSE06": {"broken": ["Ga33–O114", "Ga33–H261", "Zn51–O196", "Zn59–O209", "Zn60–O82", "Zn60–O109", "Zn60–O259", "O64–Hf173", "O137–Hf170", "Hf159–O214", "Hf172–O242"], "formed": ["Ga33–Zn60", "Zn51–O104", "Zn59–O121", "Zn60–O85", "Zn60–O114", "O114–H261", "O137–Hf174", "O139–Hf161", "Hf173–O214", "Hf178–O242"]}, "barrier_eV": {"HSE06": 0.74, "HISS": 1.01, "r²SCAN": 0.77}, "reverse_barrier_eV": {"HSE06": 1.36, "HISS": 1.47, "r²SCAN": 1.32}, "reaction_energy_eV": {"HSE06": -0.62, "HISS": -0.46, "r²SCAN": -0.55}, "agreement_of_the_functionals": {"spread_of_the_barrier": "0.27 eV, or 36% of HSE06's barrier", "all_give_the_reaction_energy_one_sign": true}, "paths": {"HSE06": {"distance_along_it_angstrom": [0.0, 1.84, 3.96, 6.04, 7.84, 10.29, 12.52], "uncorrected_energy_eV": [0.0, 0.23, 0.37, 0.32, 0.76, -0.27, -0.54], "lengths_angstrom": {"Ga33–Zn60": [3.74, 3.6, 3.11, 2.92, 2.7, 2.4, 2.44], "Ga33–O114": [1.88, 1.92, 1.91, 2.28, 2.9, 3.13, 3.36], "Ga33–H261": [1.52, 1.53, 1.62, 1.63, 1.71, 3.56, 3.75], "Zn51–O104": [3.89, 2.17, 2.1, 2.11, 2.15, 2.16, 2.13], "Zn51–O196": [2.12, 3.73, 3.74, 3.95, 3.89, 3.86, 4.07], "Zn59–O121": [2.68, 2.25, 2.13, 2.21, 2.2, 2.27, 2.24], "Zn59–O209": [2.02, 2.08, 2.18, 2.45, 2.31, 2.3, 2.35], "Zn60–O82": [1.95, 1.94, 1.99, 1.95, 2.12, 2.72, 3.55], "Zn60–O85": [3.19, 3.19, 3.12, 3.01, 2.8, 2.68, 2.04], "Zn60–O109": [2.01, 2.02, 2.15, 2.25, 2.85, 3.25, 3.67], "Zn60–O114": [3.28, 3.27, 3.24, 3.24, 3.02, 2.77, 2.06], "Zn60–O259": [2.06, 2.1, 2.09, 2.14, 2.0, 2.05, 2.97], "O64–Hf173": [2.78, 2.82, 2.56, 2.21, 2.21, 2.21, 3.16], "O114–H261": [2.68, 2.45, 2.31, 2.23, 1.42, 1.02, 0.99], "O137–Hf170": [2.14, 2.12, 2.18, 2.96, 3.08, 3.15, 3.2], "O137–Hf174": [3.28, 3.3, 3.0, 2.21, 2.17, 2.15, 2.14], "O139–Hf161": [3.58, 3.49, 3.38, 3.27, 3.15, 2.96, 2.12], "Hf159–O214": [2.67, 2.66, 2.66, 2.77, 2.81, 2.85, 2.98], "Hf161–H261": [3.78, 3.71, 3.42, 3.5, 2.83, 2.57, 2.78], "Hf172–O242": [2.15, 2.18, 2.99, 3.6, 3.55, 3.54, 3.44], "Hf173–O214": [3.37, 3.31, 3.12, 2.43, 2.36, 2.29, 2.24], "Hf178–O242": [2.95, 2.82, 2.21, 2.18, 2.15, 2.14, 2.14]}}, "r²SCAN": {"distance_along_it_angstrom": [0.0, 1.78, 3.86, 5.88, 7.56, 9.72, 11.42], "uncorrected_energy_eV": [0.0, 0.24, 0.28, 0.34, 0.8, -0.02, -0.45], "lengths_angstrom": {"Ga33–Zn60": [3.67, 3.53, 3.05, 2.93, 2.75, 2.4, 2.41], "Ga33–O114": [1.89, 1.92, 1.92, 2.63, 2.88, 3.14, 3.36], "Ga33–H261": [1.52, 1.53, 1.64, 1.6, 1.7, 3.29, 3.77], "Zn51–O104": [3.81, 2.18, 2.12, 2.13, 2.15, 2.14, 2.13], "Zn51–O196": [2.13, 3.67, 3.74, 3.98, 3.88, 3.86, 4.08], "Zn58–O63": [3.01, 2.77, 2.42, 2.2, 2.28, 2.38, 2.29], "Zn59–O121": [2.52, 2.21, 2.15, 2.22, 2.2, 2.21, 2.22], "Zn59–O209": [2.03, 2.09, 2.23, 2.58, 2.33, 2.29, 2.42], "Zn60–O82": [1.95, 1.94, 1.99, 1.97, 2.09, 2.75, 3.54], "Zn60–O85": [3.17, 3.16, 3.1, 2.98, 2.8, 2.65, 2.04], "Zn60–O109": [2.01, 2.02, 2.13, 2.2, 2.64, 3.16, 3.67], "Zn60–O114": [3.3, 3.31, 3.25, 3.41, 3.1, 2.62, 2.05], "Zn60–O259": [2.07, 2.1, 2.11, 2.14, 2.02, 2.07, 2.97], "O64–Hf173": [2.79, 2.82, 2.6, 2.24, 2.89, 3.04, 3.15], "O114–H261": [2.62, 2.41, 2.31, 2.23, 1.42, 0.98, 0.99], "O137–Hf170": [2.14, 2.13, 2.21, 2.92, 3.01, 3.11, 3.19], "O137–Hf174": [3.29, 3.29, 2.94, 2.22, 2.19, 2.17, 2.15], "O139–Hf161": [3.58, 3.49, 3.37, 3.23, 3.14, 2.68, 2.11], "Hf159–O214": [2.66, 2.65, 2.67, 2.78, 2.93, 2.96, 2.96], "Hf161–H261": [3.55, 3.52, 3.41, 3.42, 2.84, 2.59, 2.78], "Hf171–O255": [2.95, 2.92, 2.76, 2.7, 2.7, 2.75, 2.61], "Hf172–O242": [2.15, 2.19, 3.09, 3.58, 3.41, 3.43, 3.45], "Hf173–O214": [3.4, 3.33, 3.1, 2.41, 2.43, 2.31, 2.26], "Hf178–O242": [2.98, 2.83, 2.2, 2.18, 2.16, 2.15, 2.14]}}}, "hydrogen's_vibrations_in_r²SCAN": {"moving_atoms_with_all_others_held": ["H261"], "harmonic_modes_per_cm": {"start": [528, 780, 2122], "top": ["883i", 847, 1296], "end": [937, 1028, 3121]}, "zero_point_energy_to_add_eV": {"barrier": {"H": -0.08, "D": -0.056}, "reverse_barrier": {"H": -0.182, "D": -0.129}, "reaction_energy": {"H": 0.103, "D": 0.073}}}, "rates": {"about": "Estimates as (kT/h) exp(−barrier/kT), with any zero-point term above, and with no entropy or tunnelling. They are for atoms that already lie as at that end, so the supply of a reactant isn't in them. A barrier under 0.15 eV has none, nor has a path with no top between its ends, or an end that is held or that lies over a dip. The isotope ratio is from the harmonic partition functions of the modes above. An error of 0.1 eV is a factor of 18 at 125 °C, and of 6 at 400 °C.", "forward at 125 °C": {"log10_per_second": {"HSE06": 4.6, "HISS": 1.1, "r²SCAN": 4.2}, "spread_in_decades": 3.5, "rate_over_that_with_D_for_every_moving_H": 2.2}, "forward at 400 °C": {"log10_per_second": {"HSE06": 8.2, "HISS": 6.2, "r²SCAN": 8.0}, "spread_in_decades": 2.0, "rate_over_that_with_D_for_every_moving_H": 1.8}, "reverse at 125 °C": {"log10_per_second": {"HSE06": -2.0, "HISS": -3.4, "r²SCAN": -1.5}, "spread_in_decades": 1.9, "rate_over_that_with_D_for_every_moving_H": 4.8}, "reverse at 400 °C": {"log10_per_second": {"HSE06": 4.3, "HISS": 3.5, "r²SCAN": 4.6}, "spread_in_decades": 1.1, "rate_over_that_with_D_for_every_moving_H": 2.6}}, "electrons_in_HSE06": {"gap of amorphous InGa₃Zn₂O₈, eV": 2.86, "start": {"iao_charges": {"H261": -0.16, "Ga33": 0.84, "Ga21": 1.03, "Hf161": 1.6, "O114": -0.9}}, "top": {"iao_charges": {"H261": 0.03, "Ga33": 0.63, "Ga21": 1.0, "Hf161": 1.46, "O114": -0.92}, "localised orbitals over the valence edge of amorphous InGa₃Zn₂O₈": [{"eV": 0.98, "spin": "both", "filling": 1.0, "largest_shares": {"O114": 0.25, "H261": 0.18, "Ga33": 0.11, "O259": 0.07}}]}, "end": {"iao_charges": {"H261": 0.37, "Ga33": 0.33, "Ga21": 0.98, "Hf161": 1.46, "O114": -1.0}, "localised orbitals over the valence edge of amorphous InGa₃Zn₂O₈": [{"eV": 1.29, "spin": "both", "filling": 1.0, "largest_shares": {"Ga33": 0.24, "Zn60": 0.18, "O259": 0.11, "O209": 0.09}}]}}, "ends_in_HSE06": {"start": [{"atom": "H261", "bonds_angstrom": {"Ga33": 1.522}}, {"atom": "Ga33", "bonds_angstrom": {"H261": 1.522, "O209": 1.838, "O114": 1.882, "O79": 1.884}, "bond_angles_degrees": [91.3, 103.2, 107.8, 110.9, 116.5, 122.7]}, {"atom": "Ga21", "bonds_angstrom": {"O85": 1.773, "O197": 1.838, "O227": 1.861, "O251": 1.921}, "bond_angles_degrees": [88.4, 92.9, 103.8, 104.9, 110.2, 144.6]}, {"atom": "Hf161", "bonds_angstrom": {"O137": 2.002, "O72": 2.009, "O114": 2.013, "O229": 2.063, "O210": 2.098}}, {"atom": "O114", "bonds_angstrom": {"Ga33": 1.882, "Hf161": 2.013, "Zn51": 2.078}, "bond_angles_degrees": [88.7, 120.9, 139.9]}], "end": [{"atom": "H261", "bonds_angstrom": {"O114": 0.987}}, {"atom": "Ga33", "bonds_angstrom": {"O79": 1.849, "O209": 1.914, "Zn60": 2.438}, "bond_angles_degrees": [101.5, 113.5, 141.7]}, {"atom": "Ga21", "bonds_angstrom": {"O85": 1.817, "O197": 1.848, "O227": 1.851, "O251": 1.923}, "bond_angles_degrees": [87.2, 96.1, 103.8, 105.0, 105.0, 147.2]}, {"atom": "Hf161", "bonds_angstrom": {"O229": 1.993, "O137": 1.993, "O72": 2.048, "O210": 2.063, "O139": 2.119, "O114": 2.193}}, {"atom": "O114", "bonds_angstrom": {"H261": 0.987, "Zn51": 2.011, "Zn60": 2.055, "Hf161": 2.193}, "bond_angles_degrees": [95.3, 105.0, 105.5, 105.6, 116.5, 125.8]}]}, "near_atoms_in_HSE06_angstrom": {"start": {"H261": [-0.55, -0.63, -1.3], "O114": [0.07, 1.33, 0.42], "Ga33": [0.24, 0.67, -1.34], "Zn60": [2.43, -0.75, 1.33], "Zn51": [-0.52, 3.15, -0.38], "O209": [-0.78, 2.05, -2.0], "Ga21": [0.22, -2.79, -0.64], "O85": [-0.13, -2.64, 1.09], "O72": [1.0, -0.44, 2.62], "Hf161": [-0.58, 0.73, 2.23], "O197": [1.16, -2.08, -2.05], "O259": [3.03, 1.1, 0.64], "O251": [-1.39, -2.54, -1.66], "O79": [1.95, 0.79, -2.11], "O82": [3.18, -1.61, -0.24], "O104": [-3.16, 0.54, -1.52], "Ga19": [-2.92, -1.29, -1.59], "Zn41": [-2.08, -3.03, 1.02], "Ga29": [-0.39, -1.84, -3.29], "Zn58": [3.51, 0.17, -1.03], "O76": [-3.13, -1.64, 0.2], "O137": [0.52, 2.01, 3.32], "O257": [-1.59, 3.87, 0.96], "In23": [2.59, 2.96, -0.16], "O229": [-1.84, -0.58, 3.2], "O121": [-2.12, -1.01, -3.49], "Zn59": [-2.51, 1.58, -2.94], "O185": [0.4, -0.43, -4.29], "Hf170": [2.04, 0.68, 4.02], "O242": [3.46, 2.02, 3.65], "O210": [-2.27, 1.87, 2.76], "O196": [1.1, 3.8, -1.59], "O109": [3.64, -0.36, 2.9], "Zn55": [-4.38, -0.98, 1.41], "Hf174": [-2.18, 3.86, 3.02], "Hf178": [1.23, 3.97, 3.68], "Hf173": [-3.39, 0.74, 4.09], "O139": [-1.96, 1.02, 5.51], "O64": [-2.99, -1.46, 5.75], "O214": [5.25, -1.02, 5.72], "Hf172": [4.9, 2.8, 5.04], "Hf159": [-4.21, -3.12, 6.31]}, "top, those over 0.1 Å from the start": {"H261": [0.0, 0.0, 0.0], "O114": [-1.21, 0.36, 0.64], "Ga33": [0.77, 0.43, -1.47], "Zn60": [1.69, -0.45, 0.91], "Zn51": [-1.6, 1.95, -0.34], "O209": [-0.51, 1.71, -1.96], "Ga21": [0.12, -2.56, -0.71], "O85": [-0.2, -2.52, 1.04], "O72": [0.74, -0.29, 2.64], "Hf161": [-1.13, 0.6, 2.53], "O197": [1.02, -1.66, -2.1], "O259": [2.66, 1.23, 0.45], "O251": [-1.48, -2.28, -1.69], "O79": [2.29, 0.89, -2.34], "O82": [3.03, -1.54, -0.31], "O104": [-3.11, 0.76, -1.3], "Ga19": [-3.02, -1.14, -1.51], "Zn41": [-2.18, -2.94, 1.03], "Ga29": [-0.5, -1.65, -3.4], "Zn58": [3.76, 0.27, -0.86], "O76": [-3.47, -1.76, 0.15], "O137": [-0.35, 2.37, 3.08], "O257": [-1.92, 3.34, 0.92], "In23": [2.45, 3.16, -0.33], "O229": [-2.04, -0.89, 3.44], "O121": [-2.18, -0.65, -3.48], "Zn59": [-2.55, 1.47, -3.02], "O185": [0.41, -0.29, -4.38], "Hf170": [1.93, 0.52, 4.0], "O242": [2.42, 2.19, 3.08], "O210": [-2.87, 1.57, 3.12], "O196": [1.3, 4.0, -1.95], "O109": [3.57, -0.19, 3.04], "Zn55": [-4.62, -0.84, 1.28], "Hf174": [-2.17, 3.54, 3.09], "Hf178": [1.09, 3.85, 3.4], "Hf173": [-3.56, 0.14, 4.52], "O139": [-1.87, 0.85, 5.58], "O64": [-2.96, -1.6, 5.75], "O214": [5.56, -0.85, 5.55], "Hf172": [5.06, 2.85, 5.37], "Hf159": [-4.19, -3.24, 6.32]}, "end, those over 0.1 Å from the start": {"H261": [-2.13, -0.22, 0.99], "O114": [-1.46, 0.44, 1.28], "Ga33": [0.87, 0.46, -1.14], "Zn60": [0.36, -0.5, 1.04], "Zn51": [-1.51, 1.89, -0.12], "O209": [-0.41, 1.74, -1.74], "Ga21": [0.35, -2.61, -0.72], "O85": [-0.06, -2.49, 1.05], "O72": [0.48, -0.27, 3.0], "Hf161": [-1.24, 0.75, 3.44], "O197": [1.2, -1.85, -2.17], "O259": [2.68, 1.25, 0.4], "O251": [-1.31, -2.29, -1.63], "O79": [2.29, 0.8, -2.28], "O82": [3.3, -1.71, -0.53], "O104": [-2.97, 0.76, -1.19], "Ga19": [-2.87, -1.15, -1.54], "Ga29": [-0.37, -1.72, -3.34], "Zn58": [3.73, 0.15, -0.85], "O76": [-3.12, -1.53, 0.27], "O137": [-0.35, 2.51, 3.14], "O257": [-1.79, 3.46, 0.9], "In23": [2.53, 3.13, -0.38], "O229": [-2.47, -0.81, 3.58], "O121": [-2.1, -0.69, -3.42], "Zn59": [-2.42, 1.47, -2.92], "O185": [0.45, -0.38, -4.4], "Hf170": [1.96, 0.48, 4.01], "O242": [2.43, 2.14, 3.07], "O210": [-2.96, 1.84, 3.1], "O196": [1.42, 3.97, -2.01], "O109": [3.48, -0.29, 2.97], "Zn55": [-4.66, -0.97, 1.19], "Hf174": [-2.08, 3.75, 3.0], "Hf178": [1.19, 3.86, 3.43], "Hf173": [-4.04, 0.55, 4.27], "O139": [-2.0, 0.92, 5.41], "O64": [-2.82, -1.73, 6.08], "O214": [5.54, -0.69, 5.47], "Hf172": [4.92, 2.88, 5.33], "Hf159": [-4.18, -3.25, 6.33]}}, "other_routes_in_r²SCAN": ["Its top lies 0.31 eV over the given one's.", "Its end relaxed to the start's bonds, or most of the way."], "run_times": ["r²SCAN relaxation in our DFT code (260 atoms): 227 s on 16 vCPUs (AMD EPYC).", "r²SCAN single point with a search for lower states in our DFT code, 4 runs (260 atoms): 201 to 264 s each on 32 vCPUs (AMD EPYC).", "sketches of the reaction's routes from a model of springs: 6 s on 2 vCPUs (AMD EPYC).", "searches for saddles and their ends with a learned potential, and not DFT (260 atoms): 45 s on one shared H100.", "r²SCAN single point in our DFT code, 4 runs (260 atoms): 86 to 103 s each on 16 vCPUs (AMD EPYC).", "r²SCAN relaxation of a reaction's end in our DFT code, 8 runs (260 atoms): 197 to 801 s each on 16 vCPUs (AMD EPYC, Intel Xeon).", "r²SCAN elastic band in our DFT code, 2 runs (260 atoms): 880 to 1,943 s each on 32 vCPUs (AMD EPYC, Intel Xeon).", "HSE06 relaxation in our DFT code (260 atoms): 405 s on 32 vCPUs (AMD EPYC).", "HSE06 single point with a search for lower states in our DFT code (260 atoms): 1,134 s on 32 vCPUs (AMD EPYC).", "HSE06 relaxation of a reaction's end in our DFT code (260 atoms): 24 s on one H100.", "HSE06 relaxation of a reaction's end in our DFT code (260 atoms): 26 s on one H200.", "HSE06 elastic band in our DFT code (260 atoms): 232 s on one H200.", "HSE06 single point with a search for lower states in our DFT code (260 atoms): 62 s on one H100.", "HSE06 single point with a search for lower states in our DFT code, 2 runs (260 atoms): 60 to 62 s each on one H200.", "HISS single point with a search for lower states in our DFT code, 2 runs (260 atoms): 85 to 86 s each on one H200.", "HISS single point with a search for lower states in our DFT code (260 atoms): 1,857 s on 32 vCPUs (Intel Xeon).", "HISS single point with a search for lower states in our DFT code (260 atoms): 92 s on one H100.", "r²SCAN displacements of hydrogen in our DFT code, 3 runs (260 atoms): 322 to 347 s each on 16 vCPUs (AMD EPYC)."]}